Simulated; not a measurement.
{"formula": "As2Te3", "space_group": "C2/m", "property": "point defect", "of": {"defect": "Sb on Te's site", "site": ["Te", "4i", 0.2787, 0, 0.336]}, "method": {"name": "r²SCAN+rVV10 supercell at one k-point, searched from several starting structures in PBEsol, corrected for its size, and set against HSE06's band edges, with the energies of the states that are stable or nearly so from a larger supercell of 100 atoms", "program": "VASP 6.6.1, with our DFT code for the band edges and the permittivity, and pydefect 0.10.1 for the correction", "known_error": "Twenty-four acceptors' levels were 0.26 eV from measured ones on average, and mostly too deep; formation energies were 0.5 eV off for Schottky and Frenkel pairs, nearly all in halides, and a like calculation of neutral oxygen vacancies was 0.8 eV off; those tests had no larger supercell, with which 21 acceptors' error fell from 0.22 to 0.16 eV."}, "notes": ["The remaining notes are on the crystal's structure and ground state.", "Without spin–orbit coupling, a narrow gap in r²SCAN+rVV10 of a compound of Sb, Te, Hg or Tl can be too wide as well as too narrow.", "With spin–orbit coupling a gap in r²SCAN+rVV10 is usually too narrow, so it needn't be nearer the real one than the gap without."], "caution": "Some of these results are doubtful; see the notes after them.", "values": {"host_band_gap_eV": 0.76, "stable_charges": [1, -1], "further_charges_may_be_stable": true, "transition_levels": [{"charges": "+1/-1", "above_valence_band_eV": 0.05, "below_conduction_band_eV": 0.71}], "formation_energy_with_fermi_level_at_valence_band_top_eV": {"+1": 1.06, "-1": 1.16}, "formation_energy_with_fermi_level_in_mid_gap_eV": 0.78, "growth_for_these_energies": {"favours_the_defect": "most", "chemical_potentials_from_elements_at_0_K_eV": {"Sb": -0.29, "Te": -0.01}, "in_equilibrium_with": ["elemental As", "solid Sb₅AsTe₉ from our own calculations"]}}, "structure": {"cell": {"a": 14.624, "b": 4.022, "c": 9.994, "beta": 94.77}, "sites": [["As", "4i", 0.1179, 0, 0.4386], ["As", "4i", 0.295, 0, 0.8586], ["Te", "4i", 0.1284, 0, 0.9681], ["Te", "4i", 0.2787, 0, 0.336], ["Te", "4i", 0.465, 0, 0.712]], "relaxed_in": "r²SCAN+rVV10", "starting_structure": "a measured one from the Crystallography Open Database"}, "ground_state": {"method": "r²SCAN+rVV10", "program": "our DFT code", "energy_above_hull_meV_per_atom": 0, "magnetic_order": "none"}, "notes_on_the_results": {"notes": ["Charges from +1 to −1 were calculated, in a supercell of 50 atoms whose images lie 10.0 Å apart. There, at one mean-value k-point, away from Γ, VASP relaxed 39 defect structures with PBEsol, and then, with r²SCAN+rVV10, the best at each charge that the defect held. A relaxation stops, often at its first step in the second functional, once it is predicted to gain under 4 meV more in the first or 8 meV in the second, and that gain is counted. One that runs out of steps may have up to 50 meV left. The size correction (after Kumagai and Oba) uses a static permittivity of 21 to 137 by axis. Each of three sites of Te had its own search through the charges. The numbers here are for the site Te2, on which the defect costs least in r²SCAN+rVV10, to within 0.05 eV, at a charge of +1.", "Aligned by the mean electrostatic potential, HSE06's valence-band top lies 0.13 eV below r²SCAN+rVV10's, and its conduction-band bottom 0.11 eV above r²SCAN+rVV10's, whose gap is 0.52 eV with the supercell's settings. These values leave out spin–orbit coupling, which narrows the ground state's gap by 0.14 eV. Unless it is said below, a deep level stays put while those edges move, so its depth changes by that edge's shift.", "With r²SCAN+rVV10, VASP also relaxed the states that are stable or nearly so in a larger supercell, of 100 atoms whose images lie 14.6 Å apart, and corrected them likewise. That changed their energies by +0.31 eV at +1 and +0.01 eV at −1. The results include those changes, while the structures and any other state's energy are the first cell's. Counting from the valence-band top, the first cell alone gave (+1/−1) at 0.20 eV. A still larger cell might move (+1/−1) by up to as much again, either way.", "The level (+1/−1) takes more than one electron at once, but there the charge 0 lies 0.05 eV higher by a hydrogen-like estimate, so near that a negative U isn't shown.", "At a charge of −1, it has 3 As at 2.67 to 2.75 Å, where Te had 3 As at 2.64 to 2.94 Å. At a charge of +1, it has 2 As at 2.70 to 2.86 Å and 1 Te at 2.92 Å, where Te had 3 As at 2.64 to 2.94 Å, and lies 0.5 Å off the site.", "The levels on the other sites are only for information, and are from r²SCAN+rVV10's energies in the first supercell, counted from HSE06's valence-band top. On Te3 it costs 0.22 eV less in mid-gap, and has (0/−1) shallow, under 0.01 eV from the valence-band top by a hydrogen-like model. On Te1 it costs 0.03 eV less in mid-gap, and has (+1/−1) at 0.04 eV.", "The level (+1/−1) lies so near the valence-band top that the charge +1 may not be stable. Only the nearest neighbours are listed, so longer bonds may be left out. An element's sites are numbered in the order in which the structure lists them."]}, "run_times": {"this_property": ["Our DFT code, r²SCAN single point, 2 runs (10 atoms): 6 s (40 k-points) and 16 s (120 k-points) on 4 vCPUs.", "Our DFT code, r²SCAN single point with band energies, 2 runs (10 atoms, 96 k-points): 3 s (bands at 26 k-points) and 3 s (bands at 141 k-points) on one H100 GPU.", "Our DFT code, r²SCAN single point with band energies, 2 runs (10 atoms, 96 k-points): 7 s (bands at 86 k-points) and 7 s (bands at 70 k-points) on 16 vCPUs (AMD EPYC).", "Our DFT code, r²SCAN single point with band energies (10 atoms, 81 k-points, bands at 4 k-points): 10 s on 4 vCPUs (Intel Xeon 6975P-C).", "Our DFT code, HSE06 single point with band energies (10 atoms, 60 k-points, bands at 12 k-points): 4.5 min on 16 vCPUs (AMD EPYC).", "Our DFT code, r²SCAN DFPT Γ-point phonons, permittivity and Born charges with their ground state (10 atoms, 120 k-points, 1,120-point k-mesh for the density and further k-points of its own for the field's response): 12 s on one H100 GPU.", "pydefect, finite-size charge corrections, 38 runs: 2 to 4 s each on 4 vCPUs, summing to 1.7 min.", "Its runs, timed or not, include those on the perfect crystal, and any on an element, but not those behind its hull of competing phases."]}}